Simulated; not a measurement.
{"formula": "NaSrSmCl6", "space_group": "P-31c", "property": "refractive index and optical absorption", "method": {"name": "r²SCAN+rVV10 by independent particles, moved to HSE06's gap, without excitons, local fields, phonons or spin–orbit coupling", "program": "our DFT code", "known_error": "We have no test with 4f electrons held in the core, and in our tests on 54 other crystals with direct gaps over 1.2 eV, it missed the refractive index measured below the gap by 3% on average."}, "notes": ["The 4f electrons of Sm are held in the core, so every transition from or to them is missing, and the real crystal can absorb light below these onsets.", "The onsets rest on HSE06's gap, which is too narrow in such halides, and leave out excitons, which lower a real edge and so take back part of that error. In our tests on five, that gap lay from 1.5 eV under the measured edge of absorption to 0.3 above it.", "The remaining notes are on the crystal's structure and ground state.", "Sm is calculated as trivalent, with its 4f electrons held in the core, so their moment and levels are left out. Its PAW file is pslibrary's, regenerated with an added f projector that was set by agreement with VASP.", "Sm's empty 4f level may really lie below the conduction band, and narrow the gap.", "The gap in r²SCAN+rVV10 is usually too narrow, unless a real 4f level lies inside it."], "structure": {"cell": {"a": 6.944, "c": 12.464}, "sites": [["Na", "2c", "1/3", "2/3", 0.25], ["Sr", "2b", 0, 0, 0], ["Sm", "2d", "2/3", "1/3", 0.25], ["Cl", "12i", 0.0062, 0.351, 0.6281]], "relaxed_in": "r²SCAN+rVV10", "starting_structure": "a calculated one from the Alexandria database"}, "values": {"refractive_index_at_long_wavelengths": 1.68, "electronic_permittivity": 2.81, "refractive_index_at_589_nm": 1.7, "refractive_index_at_589_nm_by_polarisation": {"across c": 1.7, "along c": 1.69}, "birefringence_at_long_wavelengths": 0.013, "birefringence_at_589_nm": 0.013, "abbe_number": 42, "onset_of_direct_absorption_at_1_per_μm_eV": 6.57, "onset_above_band_gap_eV": 0.18, "onset_of_direct_absorption_at_10_per_μm_eV": 6.66, "direct_absorption_at_589_nm_per_μm": 0, "efficiency_of_an_ideal_solar_cell_0.5_μm_thick_by_direct_absorption_percent": 0.0}, "ground_state": {"method": "r²SCAN+rVV10", "program": "our DFT code", "energy_above_hull_meV_per_atom": 55, "magnetic_order_without_4f_moments": "none"}, "notes_on_the_results": {"notes": ["Every transition is moved up by 0.91 eV, which makes the least direct gap 6.49 eV, as in HSE06. The band gap in HSE06 is 6.39 eV, and without phonons nothing is absorbed between the two.", "The transition across r²SCAN+rVV10's least direct gap, at M, is forbidden or nearly so: its Kane energy 2|p|²/m is under 0.01 eV. The first transition at that point whose mean Kane energy is 1 eV or more lies 0.64 eV higher.", "The polarisations' onsets lie close together: their spread, from where one reaches 1 per μm to where all do, is 0.01 eV.", "Up to 13 eV, the mean ε₂, smoothed by 0.1 eV, has peaks of 4.4 at 7.2 eV and 4.3 at 9.0 eV."]}, "run_times": {"this_property": ["Our DFT code, HSE06 single point with band energies (18 atoms, 12 k-points, bands at 2 k-points): 90 s on 16 vCPUs (Intel Xeon).", "Our DFT code, r²SCAN+rVV10 single point with independent-particle optics (18 atoms, 48 k-points, 192 bands, k·p interpolation between the k-points): 2.4 min on 4 vCPUs (Intel Xeon).", "Our DFT code, r²SCAN+rVV10 single point with independent-particle optics (18 atoms, 48 k-points, 1 k-point for the optics, 77 empty bands): 51 s on 4 vCPUs (Intel Xeon).", "Together these used 37 vCPU-minutes."]}}